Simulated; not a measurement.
{"formula": "YMgPd4Ga2", "space_group": "R-3m", "property": "Bader charges", "method": {"name": "r²SCAN, with Bader's analysis of the density", "program": "our DFT code", "known_error": "In our tests on over 100 crystals, our DFT code's and VASP's mean charges of an element differed by 0.01 e in the median, and by about 0.3 e at most, in perchlorates, where our DFT code's match a calculation with all the electrons."}, "notes": ["Sites are numbered by element in the order of the structure's list, and are given only where an element's atoms differ by 0.05 e or more.", "A Bader charge is not an oxidation state: in a salt it's usually smaller, and in an alloy it also counts how the atoms share the space.", "Our own script averages the atoms' charges, and gives any maximum of the density on a bond between two like atoms of a non-metal or metalloid to those atoms.", "Electrons between the atoms, as in an electride, count as an atom's unless the density has a maximum there."], "structure": {"cell": {"a": 4.384, "c": 24.097}, "sites": [["Y", "3a", 0, 0, 0], ["Mg", "3b", 0, 0, 0.5], ["Pd", "6c", 0, 0, 0.1273], ["Pd", "6c", 0, 0, 0.395], ["Ga", "6c", 0, 0, 0.2435]], "relaxed_in": "r²SCAN", "starting_structure": "a calculated one from the Alexandria database"}, "values": {"mean_charges_e": {"Y": 1.78, "Mg": 1.61, "Pd": -0.98, "Ga": 0.26}, "charges_of_unlike_sites_e": {"Pd1": -0.88, "Pd2": -1.08}, "mean_basin_volumes_Å3": {"Y": 14.6, "Mg": 5.1, "Pd": 21.0, "Ga": 15.0}}, "ground_state": {"method": "r²SCAN", "program": "our DFT code", "energy_above_hull_meV_per_atom": 59, "magnetic_order": "none"}, "run_times": {"this_property": ["Our DFT code, r²SCAN single point with Bader charges (8 atoms, 722 k-points): 24 s on 4 vCPUs (AMD EPYC)."]}}